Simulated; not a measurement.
{"formula": "Pd5Sb2", "space_group": "C2/m", "property": "orbital make-up of the electronic states", "method": {"name": "r²SCAN, with Löwdin's projections of the states", "program": "our DFT code", "known_error": "In our tests on 61 crystals, our DFT code and VASP agreed within 0.05 eV on a centre and 1 point on a share nine times in ten, but another choice of orbitals often changes a share by 10 to 60% of itself, and typically moves a centre by 0.1 eV, or by 0.3 for an early metal's d and 0.7 for a metal's p."}, "notes": ["Our DFT code projects the states on free atoms' orbitals, made orthogonal by Löwdin's method, and our own script averages over energy, so counts and shares are approximate.", "A shell's centre is the mean energy of the middle 80% of its filled states, over all its element's atoms, and its marks are the means around their 10% and 90% points. Its count includes its share of the bonds, so a formally empty shell has one too.", "Energies are from the Fermi level, and states are counted down to −12 eV, or −17 for Sb 5s and Sb 5p. A shell may have gaps between its marks, so its centre is a mean and needn't be a level. Weight in a distant band can pull a mark far out, and the centre too.", "Densities of states are of both spins, and are converged to about 5%, except beside narrow peaks and in dips. Those at the Fermi level are averaged over about 0.1 eV, so beside a steep edge they take in its tail.", "The rest of the states lies in shells that aren't named, such as most elements' outer s, or in no orbital, as between the atoms. Most metals' empty p shells aren't projected on, so their neighbours' counts and shares take in part of that weight.", "These states are calculated without spin–orbit coupling, which would split Sb 5p."], "caution": "The crystal's structure or ground state is in some doubt; see the notes after the results.", "structure": {"cell": {"a": 14.274, "b": 5.676, "c": 6.634, "beta": 117.76}, "sites": [["Pd", "4g", 0, 0.2492, 0], ["Pd", "4i", 0.0898, 0, 0.4253], ["Pd", "4i", 0.3989, 0, 0.2205], ["Pd", "8j", 0.2296, 0.2491, 0.2431], ["Sb", "4i", 0.1248, 0, 0.8569], ["Sb", "4i", 0.3847, 0, 0.6086]], "relaxed_in": "r²SCAN", "starting_structure": "a calculated one from the Open Quantum Materials Database"}, "values": {"filled_shells": {"Pd 4d": {"electrons_per_atom": 9.4, "centre_eV": -3.07, "lower_mark_eV": -5.1, "upper_mark_eV": -1.4}, "Sb 5s": {"electrons_per_atom": 1.6, "centre_eV": -10.29, "lower_mark_eV": -11.4, "upper_mark_eV": -3.1}, "Sb 5p": {"electrons_per_atom": 3.2, "centre_eV": -4.49, "lower_mark_eV": -6.3, "upper_mark_eV": -0.8}}, "states_at_the_fermi_level_per_eV_per_atom": 0.42, "mean_states_per_eV_per_atom_in_ranges_from_the_fermi_level": {"−1.5 to 0 eV": 0.63, "−0.3 to 0 eV": 0.47, "0 to 0.3 eV": 0.39, "0 to 1.5 eV": 0.36}, "shares_at_the_fermi_level_percent": {"Pd 4d": 50, "Sb 5p": 33, "Sb 5s": 5, "the rest": 12}, "states_at_the_fermi_level_per_eV_per_atom_of_its_element": {"Pd 4d": 0.3, "Sb 5s": 0.078, "Sb 5p": 0.5}}, "ground_state": {"method": "r²SCAN", "program": "our DFT code", "energy_above_hull_meV_per_atom": 16, "magnetic_order": "none"}, "notes_on_the_results": {"notes": ["Within 1.5 eV of the Fermi level the density of states, per eV and atom and averaged over about 0.1 eV, is highest (1.28) at the lower end of that range. Within 1.5 eV of the Fermi level it is lowest (0.27) at the upper end of that range.", "The remaining notes are on the crystal's structure and ground state.", "Another structure of this formula, a measured one (COD 9012382) in space group P6_3cm, lies 15 meV per atom below the crystal."]}, "run_times": {"this_property": ["Our DFT code, r²SCAN single point with density of states (14 atoms, 294 k-points, 1,859-point k-mesh for the density of states): 2.4 min on 16 vCPUs (Intel Xeon)."]}}